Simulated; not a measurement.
{"formula": "SrSiN2", "space_group": "P2_1/c", "property": "elastic stiffness", "method": {"name": "r²SCAN, from the stresses under strains of about 1% with the atoms relaxed, at 0 K", "program": "dft", "known_error": "In our tests of r²SCAN on semiconductors and insulators without moments, the bulk modulus was typically 6% from the measured one (167 crystals), and the shear modulus 4%, mostly too high (57)."}, "notes": ["The constants are the independent ones, in Voigt's notation, with x along a and y in the plane of a and b.", "The first three moduli are a polycrystal's, as Hill's means of Reuss's and Voigt's bounds, and they give the sound speeds and the Debye temperature. The hydrostatic bulk modulus is a single crystal's, in the limit of zero pressure. The minimum conductivity is Cahill's estimate of what vibrations alone would carry in the same solid fully disordered, at high temperature, and isn't the crystal's.", "An elastically stable crystal can still have unstable vibrations.", "The remaining notes are on the crystal's structure and ground state.", "The gap in r²SCAN is typically 20 to 30% too narrow, by our tests."], "caution": "Some of these results are doubtful; see the notes after them.", "structure": {"cell": {"a": 5.995, "b": 7.273, "c": 5.509, "beta": 113.49}, "sites": [["Sr", "4e", 0.1617, 0.0707, 0.3241], ["Si", "4e", 0.3926, 0.6413, 0.4343], ["N", "4e", 0.2819, 0.7274, 0.1188], ["N", "4e", 0.2932, 0.0899, 0.9162]], "relaxed_in": "r²SCAN", "starting_structure": "a measured one from the Crystallography Open Database"}, "values": {"bulk_modulus_GPa": 110, "shear_modulus_GPa": 38.7, "young_modulus_GPa": 104, "poisson_ratio": 0.34, "elastically_stable": true, "elastic_constants_GPa": {"C11": 143, "C12": 96.9, "C13": 94.6, "C22": 176, "C23": 52.6, "C33": 211, "C44": 40.4, "C55": 66.2, "C66": 30.9, "C15": 7.5, "C25": -1.3, "C35": -60.3, "C46": -0.9}, "density_g_per_cm3": 4.33, "hydrostatic_bulk_modulus_GPa": 107, "bulk_modulus_bounds_GPa": [107, 113], "shear_modulus_bounds_GPa": [30.9, 46.5], "universal_anisotropy_index": 2.6, "bulk_over_shear_modulus": 2.84, "young_moduli_along_x_y_z_GPa": [50.8, 106, 80.9], "linear_compressibilities_along_x_y_z_per_TPa": [1.6, 3.58, 4.19], "longitudinal_sound_speed_km_per_s": 6.11, "transverse_sound_speed_km_per_s": 2.99, "mean_sound_speed_km_per_s": 3.36, "debye_temperature_K": 417, "minimum_lattice_thermal_conductivity_W_per_m_K": 1.2}, "ground_state": {"method": "r²SCAN", "program": "dft", "energy_above_hull_meV_per_atom": 0, "magnetic_order": "none"}, "notes_on_the_results": {"notes": ["The crystal is so anisotropic that its polycrystal's shear modulus, and what follows from that, is only a rough guide."]}, "run_times": {"this_property": ["r²SCAN relaxation in a fixed cell for the elastic constants, 9 runs (16 atoms, 80 k-points): from 6 s (1 step) to 13 s (5 steps) on 16 vCPUs (AMD EPYC), summing to 97 s."]}}